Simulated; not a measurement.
{"formula": "Cr3Rh4Ir", "space_group": "I4/mmm", "property": "relaxed structure and formation energy", "method": {"name": "r²SCAN", "program": "dft", "known_error": "On magnetic metals in our tests, it missed measured formation enthalpies by 0.08 eV per atom and volumes by 2% on average. Its competing phases and elements may have used any of our builds. Put on one zero, their energies agreed within 0.13 meV per atom in nine of ten, but about one magnetic run in fifty ended in another state."}, "notes": ["A learned potential took the relaxation's first steps, and DFT finished it. No distortion of lower symmetry was looked for, except any that an order of spins or orbitals brings, so the crystal may be unstable against one.", "The values with spin–orbit coupling rest on a further run, with no atom moved and the spins started along c. All the others leave it out.", "The hull is built from a list of measured and predicted phases of these elements, in the same method. Most of those were relaxed by a learned potential and then loosely by DFT, which in a few left the potential's cell as it was.", "In our tests the cohesive energies of 22 transition metals missed by 0.4 eV per atom on average, and a compound carries its elements' errors in proportion.", "The states at the Fermi level are averaged over about 0.1 eV.", "A label such as Cr1 counts that element's sites, in the structure's order.", "The formation energy is relative to antiferromagnetic bcc Cr, fcc Rh and fcc Ir.", "Our list of phases has no other structure of this formula, so none was compared.", "r²SCAN puts the magnetic metals Cr, Fe and Co too low in energy beside many of their compounds, so one that has been made can seem unstable, most of all where that element is among its competing phases. In our tests, the formation energies of CoSb, Co₂P, Zr₂Co, HfCo₂, FeGe, FeSi and Cr₃Si lay about 0.1 to 0.2 eV per atom above measured ones, but those of Pt's alloys with Cr or Fe (CrPt₃, FePt, FePt₃ and Fe₃Pt) lay about as far below.", "r²SCAN can give a metal moments that are too large, or that the real one lacks, and can choose the wrong order.", "r²SCAN's large moments on Cr made several metals' volumes over 5% too large in our tests."], "structure": {"cell": {"a": 3.796, "c": 15.105}, "sites": [["Cr", "2a", 0, 0, 0], ["Cr", "4e", 0, 0, 0.2479], ["Rh", "8g", 0, 0.5, 0.125], ["Ir", "2b", 0, 0, 0.5]], "relaxed_in": "r²SCAN", "before_relaxation": {"source": "a calculated one from the Alexandria database", "space_group": "I4/mmm", "cell": {"a": 3.782, "c": 15}, "sites": [["Cr", "2a", 0, 0, 0], ["Cr", "4e", 0, 0, 0.248], ["Rh", "8g", 0, 0.5, 0.1306], ["Ir", "2b", 0, 0, 0.5]]}}, "values": {"formation_energy_eV_per_atom": -0.17, "energy_above_hull_meV_per_atom": 7, "cohesive_energy_eV_per_atom": 5.09, "band_gap_eV": 0.0, "states_at_fermi_level_per_eV_per_atom": 0.78, "unenhanced_sommerfeld_coefficient_mJ_per_K2_per_mol_of_atoms": 1.84, "density_g_per_cm3": 11.59, "volume_Å3_per_atom": 13.6, "magnetic_order": "antiferromagnetic", "kind_of_order_is_decided_in_this_method": true, "net_moment_μB_per_formula_unit": 0.0, "formation_energy_with_spin_orbit_eV_per_atom": -0.171, "band_gap_with_spin_orbit_eV": 0.0, "states_at_fermi_level_with_spin_orbit_per_eV_per_atom": 0.79, "dimensions_of_bonding": 3, "is_polar": false, "nearest_neighbours_Å": {"Cr–Rh": 2.65, "Rh–Ir": 2.68}, "neighbours": {"Cr1": "8 Rh at 2.68 Å and 4 Ir at 2.68 Å [cuboctahedron]", "Cr2": "8 Rh (4 at 2.65 and 4 at 2.70 Å) and 4 Cr at 2.69 Å [cuboctahedron]", "Rh": "6 Cr (2 at 2.65, 2 at 2.68 and 2 at 2.70 Å), 2 Ir at 2.68 Å and 4 Rh at 2.68 Å [cuboctahedron]", "Ir": "8 Rh at 2.68 Å and 4 Cr at 2.68 Å [cuboctahedron]"}, "shortest_distances_of_other_pairs_Å": {"Ir–Ir": 3.8}, "lowest_mixture_of_other_formulas": [{"formula": "CrRh3", "space_group": "Pm-3m", "share_of_atoms": 0.5, "formation_energy_eV_per_atom": -0.155, "structure_is_from": "the Materials Project"}, {"formula": "CrIr", "space_group": "Pmma", "share_of_atoms": 0.25, "formation_energy_eV_per_atom": -0.249, "structure_is_by_analogy": true}, {"formula": "CrRh", "space_group": "P4/mmm", "share_of_atoms": 0.25, "formation_energy_eV_per_atom": -0.15, "structure_is_by_analogy": true}], "energy_above_that_mixture_meV_per_atom": 7}, "run_times": {"relaxation_and_ground_state": ["The learned potential PET-OMat, first guess at the structure, which DFT may not use (8 atoms): 13 s on 4 vCPUs (AMD EPYC).", "r²SCAN single point, 2 runs (8 atoms, spin-polarised): 21 s (100 k-points) and 31 s (400 k-points, light settings) on 4 vCPUs (AMD EPYC).", "r²SCAN relaxation, 2 runs (spin-polarised): 13 s (8 atoms, 400 k-points, 6 steps) and 16 s (16 atoms, 196 k-points, 5 steps) on 16 vCPUs.", "r²SCAN single point, 9 runs: from 10 s (8 atoms, 400 k-points, light settings) to 31 s (8 atoms, 800 k-points, spin-polarised) on 4 vCPUs, summing to 2.8 min.", "r²SCAN single point, 5 runs (16 atoms, spin-polarised): from 10 s (200 k-points, light settings) to 27 s (392 k-points) on 16 vCPUs (AMD EPYC), summing to 84 s.", "r²SCAN single point with band energies (16 atoms, 392 k-points, bands at 111 k-points, spin-polarised): 27 s on 16 vCPUs (AMD EPYC).", "r²SCAN single point with density of states (16 atoms, 98 k-points, 784-point k-mesh for the density of states, spin-polarised): 20 s on 16 vCPUs (AMD EPYC).", "r²SCAN+SOC single point with density of states (16 atoms, 98 k-points, 784-point k-mesh for the density of states): 66 s on 16 vCPUs (AMD EPYC).", "Together these used 76 vCPU-minutes."]}}